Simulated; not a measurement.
{"formula": "C28H36N12", "space_group": "P-1", "property": "electric field gradients and quadrupole couplings", "method": {"name": "r²SCAN+rVV10", "program": "dft", "known_error": "In our tests on 74 crystals, 83 quadrupole couplings of various elements lay typically 10% from the measured ones, and within 25% four times in five, though small ones can be far off."}, "notes": ["The gradients are for atoms at rest. Vzz is the tensor's principal value of largest size. A coupling is the size of eQVzz/h, for the isotope's tabulated quadrupole moment Q (Stone, IAEA, INDC(NDS)-0833, 2021). A site's number counts its element's sites in the structure's order.", "Our tests had no ²H, and no ¹⁴N in a molecule. Where water or a CH₃, NH₃ or NH₄ group turns, a measured coupling is an average, and can be far smaller.", "The remaining notes are on the crystal's structure and ground state.", "In a crystal of molecules, the gap in r²SCAN+rVV10 was typically 35 to 45% narrower than by G₀W₀ in our tests."], "caution": "Some of these results are doubtful; see the notes after them.", "structure": {"cell": {"a": 8.75, "b": 9.46, "c": 9.603, "alpha": 107.44, "beta": 92.15, "gamma": 115.95}, "sites": [["C", "2i", 0.0041, 0.2277, 0.4042], ["C", "2i", 0.1524, 0.3283, 0.0124], ["C", "2i", 0.1665, 0.3636, 0.883], ["C", "2i", 0.171, 0.3936, 0.4601], ["C", "2i", 0.1995, 0.7151, 0.7114], ["C", "2i", 0.268, 0.2799, 0.06], ["C", "2i", 0.2734, 0.8931, 0.4088], ["C", "2i", 0.2733, 0.9395, 0.1491], ["C", "2i", 0.292, 0.8893, 0.5635], ["C", "2i", 0.2971, 0.3497, 0.8102], ["C", "2i", 0.2966, 0.7809, 0.2898], ["C", "2i", 0.2993, 0.8062, 0.1558], ["C", "2i", 0.3174, 0.6336, 0.6935], ["C", "2i", 0.3188, 0.3729, 0.6629], ["H", "2i", -0.0048, 0.1548, 0.2876], ["H", "2i", 0.0054, 0.1509, 0.469], ["H", "2i", 0.0539, 0.3354, 0.0751], ["H", "2i", 0.0803, 0.3984, 0.8348], ["H", "2i", 0.0815, 0.6306, 0.7386], ["H", "2i", 0.1496, 0.4888, 0.4335], ["H", "2i", 0.2622, 0.8348, 0.8075], ["H", "2i", 0.2744, 0.38, 0.4045], ["H", "2i", 0.2625, 0.2456, 0.1587], ["H", "2i", 0.2733, 0.2477, 0.5789], ["H", "2i", 0.3109, 1.0095, 0.6439], ["H", "2i", 0.2772, 0.9706, 0.0489], ["H", "2i", 0.3206, 0.6829, 0.3052], ["H", "2i", 0.3276, 0.7308, 0.0616], ["H", "2i", 0.383, 0.6618, 0.8052], ["H", "2i", 0.422, 0.6906, 0.6358], ["H", "2i", 0.4102, 0.8802, 0.5855], ["H", "2i", 0.4589, 0.4416, 0.6641], ["N", "2i", 0.1481, 0.7452, 0.5807], ["N", "2i", 0.2233, 0.4514, 0.6218], ["N", "2i", 0.2453, 0.016, 0.3936], ["N", "2i", 0.244, 0.0387, 0.2634], ["N", "2i", 0.3913, 0.2697, 0.9868], ["N", "2i", 0.4068, 0.3061, 0.8632]], "relaxed_in": "r²SCAN+rVV10", "starting_structure": "a measured one from the Crystallography Open Database"}, "values": {"sites": {"C1": {"Vzz_1e21_V_per_m2": 2.27, "asymmetry": 0.3}, "C2": {"Vzz_1e21_V_per_m2": 3.58, "asymmetry": 0.2}, "C3": {"Vzz_1e21_V_per_m2": 3.52, "asymmetry": 0.07}, "C4": {"Vzz_1e21_V_per_m2": 2.29, "asymmetry": 0.46}, "C5": {"Vzz_1e21_V_per_m2": 1.99, "asymmetry": 0.22}, "C6": {"Vzz_1e21_V_per_m2": 3.08, "asymmetry": 0.58}, "C7": {"Vzz_1e21_V_per_m2": 3.21, "asymmetry": 0.39}, "C8": {"Vzz_1e21_V_per_m2": 3.07, "asymmetry": 0.46}, "C9": {"Vzz_1e21_V_per_m2": 1.75, "asymmetry": 0.77}, "C10": {"Vzz_1e21_V_per_m2": 3.39, "asymmetry": 0.37}, "C11": {"Vzz_1e21_V_per_m2": 3.65, "asymmetry": 0.12}, "C12": {"Vzz_1e21_V_per_m2": 3.86, "asymmetry": 0.05}, "C13": {"Vzz_1e21_V_per_m2": 2.01, "asymmetry": 0.47}, "C14": {"Vzz_1e21_V_per_m2": 1.82, "asymmetry": 0.95}, "H1": {"Vzz_1e21_V_per_m2": 2.56, "asymmetry": 0.05, "isotope": "2H", "quadrupole_coupling_size_MHz": 0.177, "highest_NQR_line_MHz": 0.135}, "H2": {"Vzz_1e21_V_per_m2": 2.68, "asymmetry": 0.07, "isotope": "2H", "quadrupole_coupling_size_MHz": 0.185, "highest_NQR_line_MHz": 0.142}, "H3": {"Vzz_1e21_V_per_m2": 2.88, "asymmetry": 0.04, "isotope": "2H", "quadrupole_coupling_size_MHz": 0.199, "highest_NQR_line_MHz": 0.151}, "H4": {"Vzz_1e21_V_per_m2": 2.84, "asymmetry": 0.02, "isotope": "2H", "quadrupole_coupling_size_MHz": 0.197, "highest_NQR_line_MHz": 0.148}, "H5": {"Vzz_1e21_V_per_m2": 2.73, "asymmetry": 0.07, "isotope": "2H", "quadrupole_coupling_size_MHz": 0.189, "highest_NQR_line_MHz": 0.145}, "H6": {"Vzz_1e21_V_per_m2": 2.61, "asymmetry": 0.06, "isotope": "2H", "quadrupole_coupling_size_MHz": 0.18, "highest_NQR_line_MHz": 0.138}, "H7": {"Vzz_1e21_V_per_m2": 2.53, "asymmetry": 0.06, "isotope": "2H", "quadrupole_coupling_size_MHz": 0.175, "highest_NQR_line_MHz": 0.134}, "H8": {"Vzz_1e21_V_per_m2": 2.58, "asymmetry": 0.07, "isotope": "2H", "quadrupole_coupling_size_MHz": 0.179, "highest_NQR_line_MHz": 0.137}, "H9": {"Vzz_1e21_V_per_m2": 2.65, "asymmetry": 0.08, "isotope": "2H", "quadrupole_coupling_size_MHz": 0.183, "highest_NQR_line_MHz": 0.141}, "H10": {"Vzz_1e21_V_per_m2": 2.43, "asymmetry": 0.08, "isotope": "2H", "quadrupole_coupling_size_MHz": 0.168, "highest_NQR_line_MHz": 0.129}, "H11": {"Vzz_1e21_V_per_m2": 2.5, "asymmetry": 0.05, "isotope": "2H", "quadrupole_coupling_size_MHz": 0.173, "highest_NQR_line_MHz": 0.132}, "H12": {"Vzz_1e21_V_per_m2": 2.78, "asymmetry": 0.07, "isotope": "2H", "quadrupole_coupling_size_MHz": 0.192, "highest_NQR_line_MHz": 0.148}, "H13": {"Vzz_1e21_V_per_m2": 2.85, "asymmetry": 0.04, "isotope": "2H", "quadrupole_coupling_size_MHz": 0.197, "highest_NQR_line_MHz": 0.15}, "H14": {"Vzz_1e21_V_per_m2": 2.81, "asymmetry": 0.05, "isotope": "2H", "quadrupole_coupling_size_MHz": 0.195, "highest_NQR_line_MHz": 0.148}, "H15": {"Vzz_1e21_V_per_m2": 2.57, "asymmetry": 0.07, "isotope": "2H", "quadrupole_coupling_size_MHz": 0.177, "highest_NQR_line_MHz": 0.136}, "H16": {"Vzz_1e21_V_per_m2": 2.56, "asymmetry": 0.06, "isotope": "2H", "quadrupole_coupling_size_MHz": 0.177, "highest_NQR_line_MHz": 0.135}, "H17": {"Vzz_1e21_V_per_m2": 2.7, "asymmetry": 0.06, "isotope": "2H", "quadrupole_coupling_size_MHz": 0.186, "highest_NQR_line_MHz": 0.142}, "H18": {"Vzz_1e21_V_per_m2": 2.56, "asymmetry": 0.06, "isotope": "2H", "quadrupole_coupling_size_MHz": 0.177, "highest_NQR_line_MHz": 0.135}, "N1": {"Vzz_1e21_V_per_m2": -11.4, "asymmetry": 0.07, "Vzz_axis": "at 72° to its shortest bond (to C)", "isotope": "14N", "quadrupole_coupling_size_MHz": 5.61, "highest_NQR_line_MHz": 4.3}, "N2": {"Vzz_1e21_V_per_m2": -11.8, "asymmetry": 0.03, "Vzz_axis": "at 73° to its shortest bond (to C)", "isotope": "14N", "quadrupole_coupling_size_MHz": 5.83, "highest_NQR_line_MHz": 4.42}, "N3": {"Vzz_1e21_V_per_m2": -10.9, "asymmetry": 0.03, "Vzz_axis": "at 50° to its shortest bond (to C)", "isotope": "14N", "quadrupole_coupling_size_MHz": 5.38, "highest_NQR_line_MHz": 4.07}, "N4": {"Vzz_1e21_V_per_m2": -11.2, "asymmetry": 0.07, "Vzz_axis": "at 49° to its shortest bond (to C)", "isotope": "14N", "quadrupole_coupling_size_MHz": 5.56, "highest_NQR_line_MHz": 4.26}, "N5": {"Vzz_1e21_V_per_m2": -11.2, "asymmetry": 0.08, "Vzz_axis": "at 49° to its shortest bond (to C)", "isotope": "14N", "quadrupole_coupling_size_MHz": 5.52, "highest_NQR_line_MHz": 4.25}, "N6": {"Vzz_1e21_V_per_m2": -11.0, "asymmetry": 0.01, "Vzz_axis": "at 70° to its shortest bond (to N)", "isotope": "14N", "quadrupole_coupling_size_MHz": 5.42, "highest_NQR_line_MHz": 4.07}}}, "ground_state": {"method": "r²SCAN+rVV10", "program": "dft", "energy_above_hull_meV_per_atom": 267, "magnetic_order": "none"}, "notes_on_the_results": {"notes": ["By Löwdin's projections, N1's p orbital along the axis of Vzz holds 1.68 electrons, and the two across it 1.12 each on average; N2's p orbital along the axis of Vzz holds 1.70 electrons, and the two across it 1.13 each on average; N4's p orbital along the axis of Vzz holds 1.59 electrons, and the two across it 1.07 each on average. These counts move charge from anions to cations, so they compare only between sites with like neighbours, and to about 0.03 electron. In our tests such counts followed large changes of a gradient, but not always those of about 10%.", "Where the asymmetry is near 1, Vzz's sign and axis say little."]}, "run_times": {"this_property": ["r²SCAN+rVV10 single point with electric field gradients (76 atoms, 64 k-points): 15 s on 16 vCPUs (AMD EPYC).", "r²SCAN+rVV10 single point (76 atoms, 64 k-points): 74 s on 16 vCPUs (Intel Xeon).", "Together these used 24 vCPU-minutes."]}}